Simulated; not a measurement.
{"formula": "Ba3O2F", "space_group": "Immm", "property": "electric field gradients and quadrupole couplings", "method": {"name": "r²SCAN", "program": "dft", "known_error": "In our tests on 74 crystals, 83 quadrupole couplings of various elements lay typically 10% from the measured ones, and within 25% four times in five, though small ones can be far off."}, "notes": ["The gradients are for atoms at rest. Vzz is the tensor's principal value of largest size. A coupling is the size of eQVzz/h, for the isotope's tabulated quadrupole moment Q (Stone, IAEA, INDC(NDS)-0833, 2021). A site's number counts its element's sites in the structure's order."], "caution": "Some of these results are doubtful; see the notes after them.", "structure": {"cell": {"a": 3.891, "b": 5.548, "c": 11.762}, "sites": [["Ba", "2a", 0, 0, 0], ["Ba", "4i", 0, 0, 0.3231], ["O", "4j", 0.5, 0, 0.1675], ["F", "2d", 0.5, 0, 0.5]], "relaxed_in": "r²SCAN", "starting_structure": "a calculated one from the Alexandria database"}, "values": {"sites": {"Ba1": {"Vzz_1e21_V_per_m2": 14.3, "asymmetry": 0.01, "isotope": "137Ba", "quadrupole_coupling_size_MHz": 81.8, "highest_NQR_line_MHz": 40.9}, "Ba2": {"Vzz_1e21_V_per_m2": -7.28, "asymmetry": 0.16, "isotope": "137Ba", "quadrupole_coupling_size_MHz": 41.6, "highest_NQR_line_MHz": 20.9}, "O": {"Vzz_1e21_V_per_m2": 0.32, "asymmetry": 0.85, "Vzz_axis": "along b (towards a neighbouring Ba)", "isotope": "17O", "quadrupole_coupling_size_MHz": 0.199, "highest_NQR_line_MHz": 0.054}, "F": {"Vzz_1e21_V_per_m2": 0.23, "asymmetry": 0.81}}}, "ground_state": {"method": "r²SCAN", "program": "dft", "energy_above_hull_meV_per_atom": 84, "magnetic_order": "none"}, "notes_on_the_results": {"notes": ["By Löwdin's projections, O's p orbital along the axis of Vzz holds 1.65 electrons, and the two across it 1.65 each on average. These counts move charge from anions to cations, so they compare only between sites with like neighbours, and to about 0.03 electron. In our tests an imbalance of under 0.2 electron followed the gradient poorly.", "At Ba1, Ba2 and F, a coarser mesh of k-points may change the gradient by up to a quarter, or by 0.04 × 10²¹ V/m² where it is small.", "Where the asymmetry is near 1, Vzz's sign and axis say little."]}, "run_times": {"this_property": ["r²SCAN single point with electric field gradients, 2 runs (6 atoms): 6 s (1,536 k-points) and 14 s (3,000 k-points) on 16 vCPUs.", "r²SCAN single point (6 atoms, 648 k-points): 26 s on 4 vCPUs (Intel Xeon).", "Together these used 7.1 vCPU-minutes."]}}